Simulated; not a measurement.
{"formula": "BaCuFeF7", "space_group": "Cc", "property": "magnetic ground state among collinear orders", "method": {"name": "r²SCAN+U (U = 3 eV on Cu and 2.5 eV on Fe)", "program": "dft", "known_error": "On oxides and halides with a U in our tests, it told rightly whether a magnet has a net moment or is an antiferromagnet in 158 of 184, missed measured ordered moments by 0.3 μB on average, and gave an order to 10 of 11 that really have none. Its competing phases and elements may have used one too. Put on one zero, their energies agreed within 0.13 meV per atom in nine of ten, but about one magnetic run in fifty ended in another state."}, "notes": ["The moments are spins alone, and a site's is that within a sphere whose radius is about 0.4 of its atom's shortest bond.", "A label such as F1 counts that element's sites, in the structure's order.", "A real form can lie above another if it is made at high pressure or temperature. DFT can also misrank two forms, as r²SCAN puts rutile above anatase, and hcp Co above bcc.", "In our tests on five chlorides and bromides, the gap in r²SCAN with a U was up to 1.5 eV too narrow. We have tested no fluoride, whose gap may be several eV too narrow.", "Where Cu is beyond divalent, the gap and the moments can be false: r²SCAN with a U gave both to LaCuO₃, whose films are paramagnetic metals (Wang et al., arXiv:2504.07369, 2025)."], "caution": "Some of these results are doubtful; see the notes after them.", "values": {"magnetic_order": "antiferromagnetic", "kind_of_order_is_decided_in_this_method": true, "net_moment_μB_per_formula_unit": 0.0, "site_moments_μB": {"Cu": [0.8, -0.8], "Fe": [4.02, -4.02], "F1": [0.03, -0.03], "F3": [0.12, -0.12], "F4": [0.07, -0.07], "F5": [0.1, -0.1], "F6": [0.06, -0.06]}, "list_of_orders": [{"order": "the ground state's order (spins opposed in all of the Cu–Fe pairs at 3.23 Å, all of the Cu–Cu pairs at 3.39 Å and all of the Cu–Fe pairs at 3.55 Å)", "energy_meV_per_magnetic_atom": -20}, {"order": "spins opposed in none of the Cu–Fe pairs at 3.23 Å, all of the Cu–Cu pairs at 3.39 Å and all of the Cu–Fe pairs at 3.55 Å", "energy_meV_per_magnetic_atom": -18.2}, {"order": "spins opposed in all of the Cu–Fe pairs at 3.23 Å, all of the Cu–Cu pairs at 3.39 Å and none of the Cu–Fe pairs at 3.55 Å", "energy_meV_per_magnetic_atom": -14.7}, {"order": "Cu opposed to Fe (spins opposed in all of the Cu–Fe pairs at 3.23 Å, none of the Cu–Cu pairs at 3.39 Å and all of the Cu–Fe pairs at 3.55 Å)", "energy_meV_per_magnetic_atom": -8.1}, {"order": "parallel spins", "energy_meV_per_magnetic_atom": 0}]}, "structure": {"cell": {"a": 10.717, "b": 10.019, "c": 5.611, "beta": 118.92}, "sites": [["Ba", "4a", 0, 0.1832, 0], ["Cu", "4a", 0.1893, 0.4047, 0.6273], ["Fe", "4a", 0.3138, 0.111, 0.8549], ["F", "4a", 0.0092, 0.3176, 0.5199], ["F", "4a", 0.1265, 0.4249, 0.2321], ["F", "4a", 0.1309, 0.0449, 0.753], ["F", "4a", 0.2634, 0.2758, 0.9741], ["F", "4a", 0.2649, 0.2003, 0.5204], ["F", "4a", 0.3725, 0.4592, 0.7262], ["F", "4a", 0.3728, 0.0458, 0.2294]], "relaxed_in": "r²SCAN+U (U = 3 eV on Cu and 2.5 eV on Fe)", "starting_structure": "a calculated one from the Open Quantum Materials Database"}, "ground_state": {"method": "r²SCAN+U", "program": "dft", "energy_above_hull_meV_per_atom": 11}, "notes_on_the_results": {"notes": ["By their coarse meshes of k-points, the list's energies can be several meV off.", "The crystal lies 11 meV per atom above another structure of this formula, one from the Materials Project in space group C2.", "Spins are opposed in all of the Cu–Fe pairs at 3.23 Å and in all of the Cu–Cu pairs at 3.39 Å.", "This is the lowest state found from 17 collinear starts. The list's distances and energies, per Cu or Fe atom, are from rougher runs with fewer k-points, on the structure relaxed from parallel spins. With the two compared states relaxed and with the full k-points, this state lies 21 meV per Cu or Fe atom below parallel spins. The list leaves out further states, from −14.2 up.", "The electrons with a U may settle in several states, and this is the lowest that a search found in this cell."]}}